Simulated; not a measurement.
{"formula": "Cu2MgSiSe3S", "space_group": "Cm", "property": "point defect", "of": {"defect": "P on Si's site"}, "method": {"name": "HSE06 supercell at one k-point, with the atoms held where r²SCAN left them after a search in PBEsol, and corrected for its size", "program": "VASP 6.6.1, with our DFT code for the band gap and the permittivities, and pydefect 0.10.1 for the correction", "known_error": "Twenty donors' levels were 0.13 eV from measured ones on average, but the eight deeper than 0.1 eV were 0.3 off and the worst 1.2."}, "notes": ["Charges from +1 to −3 were calculated, in a supercell of 48 atoms whose images lie 10.3 Å apart. There, at one mean-value k-point, away from Γ, VASP relaxed 21 defect structures with PBEsol, and then, with r²SCAN, the best at each charge that the defect held. A relaxation stops, often at its first step in the second functional, once it is predicted to gain under 4 meV more in the first or 8 meV in the second, and that gain is counted. One that runs out of steps may have up to 50 meV left. The size correction (after Kumagai and Oba) uses a static permittivity of 8.8 to 9.1 by axis.", "Only the nearest neighbours are listed, so longer bonds may be left out.", "The remaining notes are on the crystal's structure and ground state.", "r²SCAN puts Cu's and Ag's filled d levels too high, so such a compound's gap is typically 0.6 to 1.1 eV too narrow, and can close."], "caution": "Some of these results are doubtful; see the notes after them.", "values": {"host_band_gap_eV": 2.22, "stable_charges": [1, 0, -1], "transition_levels": [{"charges": "+1/0", "above_valence_band_eV": 1.35, "below_conduction_band_eV": 0.87}, {"charges": "0/-1", "above_valence_band_eV": 1.52, "below_conduction_band_eV": 0.7}]}, "structure": {"cell": {"a": 7.922, "b": 7.937, "c": 6.629, "beta": 126.18}, "sites": [["Cu", "4b", 0, 0.2359, 0], ["Mg", "2a", 0.4812, 0, 0.4739], ["Si", "2a", 0.9988, 0, 0.4828], ["Se", "2a", 0.6395, 0, 0.2252], ["Se", "4b", 0.1235, 0.2298, 0.7423], ["S", "2a", 0.0955, 0, 0.2384]], "relaxed_in": "r²SCAN", "starting_structure": "a calculated one from the Open Quantum Materials Database"}, "ground_state": {"method": "r²SCAN", "program": "our DFT code", "energy_above_hull_meV_per_atom": 20, "magnetic_order": "none"}, "notes_on_the_results": {"notes": ["VASP then ran HSE06 on four of the defect's structures and on the perfect cell, with the atoms held. Those are the states that were stable in r²SCAN or might become so, and the hybrid hasn't tested any other charge. The valence-band top is the perfect cell's highest level, moved by r²SCAN's step from its k-point to the true top, and the gap of 2.2 eV is HSE06's by our DFT code.", "As the Fermi level rises through the gap, the defect's charge goes from +1 to 0, then −1. (+1/0) lies 1.35 eV above the valence-band top and 0.87 eV below the conduction-band bottom. (0/−1) lies 1.52 eV above the valence-band top and 0.70 eV below the conduction-band bottom.", "Counting from the valence-band top, the study from r²SCAN's energies, in the same gap, has (+1/0) at 1.24 eV; (0/−1) at 1.54 eV.", "At a charge of +1, it has 1 S at 2.14 Å and 3 Se at 2.28 Å, where Si had 1 S at 2.16 Å and 3 Se at 2.29 Å. At a charge of 0, with one unpaired electron and 76% of the atoms' spin on three Se, one S and one P, it has 1 S at 2.29 Å and 3 Se at 2.36 to 2.39 Å, where Si had 1 S at 2.16 Å and 3 Se at 2.29 Å. At a charge of −1, it has 1 S at 2.18 Å and 2 Se at 2.32 to 2.35 Å, where Si had 1 S at 2.16 Å and 3 Se at 2.29 Å (of which 1 Se is now 3.64 Å away), and lies 1.4 Å off the site.", "The charge 0 is stable by only 0.08 eV, which is within this method's error, so it may not be stable at all."]}, "run_times": {"this_property": ["Our DFT code, r²SCAN single point (8 atoms, 60 k-points): 13 s on 4 vCPUs (AMD EPYC).", "Our DFT code, HSE06 single point with band energies (8 atoms, 100 k-points, bands at 3 k-points): 94 s on 16 vCPUs (AMD EPYC).", "Our DFT code, r²SCAN single point with band energies (8 atoms, 5×5×5 k-mesh, bands at 4 k-points): 16 s on 4 vCPUs (AMD EPYC).", "Our DFT code, r²SCAN DFPT Γ-point phonons, permittivity and Born charges with their ground state (8 atoms, 128 k-points, further k-points of its own for the field's response): 67 s on 16 vCPUs (AMD EPYC).", "pydefect, finite-size charge corrections, 25 runs: 2 to 3 s each on 4 vCPUs, summing to 53 s.", "Its runs, timed or not, include those on the perfect crystal, and the semilocal search for the defect's structures."]}}